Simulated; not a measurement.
{"formula": "Ba2Au3Bi5", "space_group": "Ibam", "property": "orbital make-up of the electronic states", "method": {"name": "r²SCAN+rVV10, with Löwdin's projections of the states", "program": "our DFT code", "known_error": "In our tests on 61 crystals, our DFT code and VASP agreed within 0.05 eV on a centre and 1 point on a share nine times in ten, but another choice of orbitals often changes a share by 10 to 60% of itself, and typically moves a centre by 0.1 eV, or by 0.3 for an early metal's d and 0.7 for a metal's p."}, "notes": ["Our DFT code projects the states on free atoms' orbitals, made orthogonal by Löwdin's method, and our own script averages over energy, so counts and shares are approximate.", "A shell's centre is the mean energy of the middle 80% of its filled states, over all its element's atoms, and its marks are the means around their 10% and 90% points. Its count includes its share of the bonds, so a formally empty shell has one too.", "Energies are from the Fermi level, and states are counted down to −12 eV, or −17 for Ba 5p, Bi 6s and Bi 6p. A shell may have gaps between its marks, so its centre is a mean and needn't be a level. Weight in a distant band can pull a mark far out, and the centre too.", "Densities of states are of both spins, and are converged to about 5%, except beside narrow peaks and in dips. Those at the Fermi level are averaged over about 0.1 eV, so beside a steep edge they take in its tail.", "The rest of the states lies in shells that aren't named, such as most elements' outer s, or in no orbital, as between the atoms. Most metals' empty p shells aren't projected on, so their neighbours' counts and shares take in part of that weight.", "The empty d shell of Ba is projected on for the shares, and not for the counts.", "The d shell of Ba is wide enough to take in part of the neighbours' states, so its weight at the Fermi level can be too high.", "These states are calculated without spin–orbit coupling, which would split Au 5d, Ba 5p and Bi 6p."], "values": {"filled_shells": {"Ba 5p": {"electrons_per_atom": 6.0, "centre_eV": -14.24, "lower_mark_eV": -14.3, "upper_mark_eV": -13.9}, "Au 5d": {"electrons_per_atom": 9.7, "centre_eV": -4.76, "lower_mark_eV": -5.5, "upper_mark_eV": -3.5}, "Bi 6s": {"electrons_per_atom": 1.9, "centre_eV": -11.03, "lower_mark_eV": -12.3, "upper_mark_eV": -5.7}, "Bi 6p": {"electrons_per_atom": 3.7, "centre_eV": -2.83, "lower_mark_eV": -6.1, "upper_mark_eV": -0.5}}, "states_at_the_fermi_level_per_eV_per_atom": 0.47, "mean_states_per_eV_per_atom_in_ranges_from_the_fermi_level": {"−1.5 to 0 eV": 0.49, "−0.3 to 0 eV": 0.52, "0 to 0.3 eV": 0.44, "0 to 1.5 eV": 0.38}, "shares_at_the_fermi_level_percent": {"Bi 6p": 64, "Ba 5d": 15, "Au 5d": 8, "Bi 6s": 4, "the rest": 9}, "states_at_the_fermi_level_per_eV_per_atom_of_its_element": {"Ba 5d": 0.36, "Au 5d": 0.12, "Bi 6s": 0.037, "Bi 6p": 0.6}}, "structure": {"cell": {"a": 10.676, "b": 15.816, "c": 7.288}, "sites": [["Ba", "8j", 0.2376, 0.1172, 0], ["Au", "4a", 0, 0, 0.25], ["Au", "8j", 0.1231, 0.3858, 0], ["Bi", "4b", 0.5, 0, 0.25], ["Bi", "8g", 0, 0.2695, 0.25], ["Bi", "8j", 0.1162, 0.8848, 0]], "relaxed_in": "r²SCAN+rVV10", "starting_structure": "a calculated one from the Alexandria database"}, "ground_state": {"method": "r²SCAN+rVV10", "program": "our DFT code", "energy_above_hull_meV_per_atom": 74, "magnetic_order": "none"}, "notes_on_the_results": {"notes": ["Within 1.5 eV of the Fermi level the density of states, per eV and atom and averaged over about 0.1 eV, is highest (0.55) at −1.25 eV. Within 1.5 eV of the Fermi level it is lowest (0.27) at +1.05 eV."]}, "run_times": {"this_property": ["Our DFT code, r²SCAN+rVV10 single point with density of states, 2 runs (20 atoms, 6×6×6 k-mesh, 11×11×11 k-mesh for the density of states): 6.2 to 7.0 min each on 16 vCPUs (Intel Xeon).", "Of these, the runs added for the analysis of the shells (methods run: r²SCAN+rVV10) used 98 vCPU-minutes.", "Of these, the runs added for the analysis of the Fermi level (methods run: r²SCAN+rVV10) used 1.9 vCPU-hours.", "A calculation may also rest on runs that weren't added for it."]}}